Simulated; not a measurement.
{"formula": "FeMo2Se4", "space_group": "P-1", "property": "magnetic ground state among collinear orders", "method": {"name": "r²SCAN", "program": "dft", "known_error": "On insulators without a U in our tests, it told rightly whether a magnet has a net moment or is an antiferromagnet in 124 of 135, missed measured ordered moments by 0.4 μB on average, and gave an order to 9 of 22 that really have none. Its competing phases and elements may have used any of our builds. Put on one zero, their energies agreed within 0.13 meV per atom in nine of ten, but about one magnetic run in fifty ended in another state."}, "notes": ["r²SCAN puts the magnetic metals Cr, Fe and Co too low in energy beside many of their compounds, so this crystal's energy above the hull may be too high."], "caution": "Some of these results are doubtful; see the notes after them.", "structure": {"cell": {"a": 6.612, "b": 6.618, "c": 6.714, "alpha": 92.64, "beta": 93.74, "gamma": 94.28}, "sites": [["Fe", "2i", 0.0538, 0.4078, 0.2408], ["Mo", "2i", 0.0839, 0.7631, 0.446], ["Mo", "2i", 0.2631, 0.463, 0.5926], ["Se", "2i", 0.1115, 0.3042, 0.8905], ["Se", "2i", 0.2313, 0.1348, 0.3735], ["Se", "2i", 0.2626, 0.7933, 0.7885], ["Se", "2i", 0.3679, 0.6172, 0.2646]], "relaxed_in": "r²SCAN", "starting_structure": "a guess, made by putting other elements into another crystal's structure, and relaxing or resizing it with learned potentials"}, "values": {"magnetic_order": "none", "kind_of_order_is_decided_in_this_method": true, "net_moment_μB_per_formula_unit": 0.0}, "ground_state": {"method": "r²SCAN", "program": "dft", "energy_above_hull_meV_per_atom": 106}, "notes_on_the_results": {"notes": ["No lower state came from starting with parallel or opposed spins.", "In r²SCAN, a gap as narrow as this crystal's is often half the real one, or less."]}}